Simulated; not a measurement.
{"formula": "MnGaB", "space_group": "Cmmm", "property": "magnetic moments under pressure", "method": {"name": "r²SCAN, from cells of slightly less and more volume with the shape and atoms relaxed, at 0 K", "program": "dft", "known_error": "In our tests of r²SCAN on three strongly magnetic metals, the net moment's fall with pressure was within 12% of the measured one in two of them, but three times too small in YFe₂, and in 29 crystals whose d ln m/d ln V was 1 or more, another meta-GGA found no magnetic order in half, and typically differed by a factor of two in the rest."}, "notes": ["r²SCAN can give V, Cr or Mn moments that are too large, or that the real metal lacks, and may then make it far too soft. In one test, on ten metals in which a third or more of the atoms were of those elements and had at least 1 μB, three bulk moduli were 24 to 43% below the measured ones, and the rest within 18%.", "The remaining notes are on the crystal's structure and ground state.", "r²SCAN can give a metal moments that are too large, or that the real one lacks, and can choose the wrong order."], "caution": "The crystal's structure or ground state is in some doubt; see the notes after the results.", "structure": {"cell": {"a": 2.922, "b": 16.397, "c": 2.922}, "sites": [["Mn", "4i", 0, 0.1788, 0], ["Ga", "4j", 0, 0.4239, 0.5], ["B", "4j", 0, 0.2781, 0.5]], "relaxed_in": "r²SCAN", "starting_structure": "a calculated one from the Alexandria database"}, "values": {"log_moment_slope_with_log_volume": 1.42, "hydrostatic_bulk_modulus_GPa": 120}, "ground_state": {"method": "r²SCAN", "program": "dft", "energy_above_hull_meV_per_atom": 86, "magnetic_order": "antiferromagnetic"}, "notes_on_the_results": {"notes": ["With 2% less and more volume (steps of 0.02 in ln V), and the shape and atoms relaxed, in the same magnetic order, the pressure changes by +2.48 and −2.31 GPa, which is a bulk modulus of 120 GPa. Each 1% of volume changes a by 0.25%, b by 0.33% and c by 0.42%.", "The integral of the spin density's size, which is 0.98 μB per atom, changes by −3.01% when squeezed and by +2.69% when stretched, so d ln m/d ln V is 1.42.", "The remaining notes are on the crystal's structure and ground state.", "Against the structure on which the magnetic orders were first compared, the lowest one's relaxation strains the crystal by up to 2.1%."]}, "run_times": {"this_property": ["r²SCAN relaxation in a fixed cell, 6 runs (12 atoms, 576 k-points, spin-polarised): from 20 s (2 steps) to 45 s (4 steps) on 16 vCPUs (AMD EPYC), summing to 3.3 min."]}}